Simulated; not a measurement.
{"formula": "Ni2PdTe4", "space_group": "Fd-3m", "property": "orbital make-up of the electronic states", "method": {"name": "r²SCAN, with Löwdin's projections of the states", "program": "our DFT code", "known_error": "In our tests on 61 crystals, our DFT code and VASP agreed within 0.05 eV on a centre and 1 point on a share nine times in ten, but another choice of orbitals often changes a share by 10 to 60% of itself, and typically moves a centre by 0.1 eV, or by 0.3 for an early metal's d and 0.7 for a metal's p."}, "notes": ["Our DFT code projects the states on free atoms' orbitals, made orthogonal by Löwdin's method, and our own script averages over energy, so counts and shares are approximate.", "A shell's centre is the mean energy of the middle 80% of its filled states, over all its element's atoms, and its marks are the means around their 10% and 90% points. Its count includes its share of the bonds, so a formally empty shell has one too.", "Energies are from the Fermi level, and states are counted down to −12 eV, or −17 for Te 5s and Te 5p. A shell may have gaps between its marks, so its centre is a mean and needn't be a level. Weight in a distant band can pull a mark far out, and the centre too.", "Densities of states are of both spins, and are converged to about 5%, except beside narrow peaks and in dips. Those at the Fermi level are averaged over about 0.1 eV, so beside a steep edge they take in its tail.", "The rest of the states lies in shells that aren't named, such as most elements' outer s, or in no orbital, as between the atoms. Most metals' empty p shells aren't projected on, so their neighbours' counts and shares take in part of that weight.", "These states are calculated without spin–orbit coupling, which would split Te 5p."], "caution": "The crystal's structure or ground state is in some doubt; see the notes after the results.", "values": {"filled_shells": {"Ni 3d": {"electrons_per_atom": 8.8, "centre_eV": -2.61, "lower_mark_eV": -4.1, "upper_mark_eV": -1.6}, "Pd 4d": {"electrons_per_atom": 9.3, "centre_eV": -3.2, "lower_mark_eV": -4.9, "upper_mark_eV": -1.6}, "Te 5s": {"electrons_per_atom": 1.9, "centre_eV": -12.03, "lower_mark_eV": -13.4, "upper_mark_eV": -7.7}, "Te 5p": {"electrons_per_atom": 4.2, "centre_eV": -3.85, "lower_mark_eV": -6.1, "upper_mark_eV": -1.1}}, "states_at_the_fermi_level_per_eV_per_atom": 0.51, "mean_states_per_eV_per_atom_in_ranges_from_the_fermi_level": {"−1.5 to 0 eV": 0.44, "−0.3 to 0 eV": 0.44, "0 to 0.3 eV": 0.6, "0 to 1.5 eV": 0.69}, "shares_at_the_fermi_level_percent": {"Te 5p": 50, "Ni 3d": 32, "Pd 4d": 8, "Te 5s": 4, "the rest": 5}, "states_at_the_fermi_level_per_eV_per_atom_of_its_element": {"Ni 3d": 0.58, "Pd 4d": 0.28, "Te 5s": 0.04, "Te 5p": 0.45}}, "structure": {"origin_choice": 2, "cell": {"a": 10.877}, "sites": [["Ni", "16c", 0, 0, 0], ["Pd", "8b", 0.375, 0.375, 0.375], ["Te", "32e", 0.237, 0.237, 0.237]], "relaxed_in": "r²SCAN", "starting_structure": "a calculated one from the Alexandria database"}, "ground_state": {"method": "r²SCAN", "program": "our DFT code", "energy_above_hull_meV_per_atom": 0, "magnetic_order": "ferromagnetic"}, "notes_on_the_results": {"notes": ["Within 1.5 eV of the Fermi level the density of states, per eV and atom and averaged over about 0.1 eV, is highest (1.02) at the lower end of that range. Within 1.5 eV of the Fermi level it is lowest (0.29) at −0.80 eV.", "The remaining notes are on the crystal's structure and ground state.", "DFT often gives a metal weak moments that the real one lacks, so this one's may not be real."]}, "run_times": {"this_property": ["Our DFT code, r²SCAN single point with density of states, 3 runs (14 atoms, 11×11×11 k-mesh for the density of states, spin-polarised): from 60 s (6×6×6 k-mesh) to 1.8 min (9×9×9 k-mesh) on 16 vCPUs (AMD EPYC), summing to 4.0 min."]}}